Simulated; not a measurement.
{"series": "on hydroxylated α-Al₂O₃(0001), with 15.3 bridging OH per nm²: M(NEtMe)₄ binds at O–H and loses NEtMe as HNEtMe", "what_changes": "the central atom M", "about": "These values are gathered from the members' own records, and the series may have further members that aren't given here. A pair of members is compared in the methods that have both. The methods disagree on it if two put it in opposite orders, each by more than any stated margin, and it's otherwise too close to tell if one is within that margin. Signs are counted likewise. A percentage is null where the mean size is within the margin. Agreement between methods doesn't show that they're right.", "quantities": [{"quantity": "the barrier from the lowest earlier minimum on the surface to the saddle, in eV", "methods_and_checks": ["Plane-wave PAW DFT on slabs in the DFT code, with no zero-point terms. A learned potential proposed the structures, r²SCAN+rVV10 converged them, and any other method is a single point on those. This sort of step missed our check against measurements. Against 4 measured apparent activation energies, of silanes with silica's OH and of water with Al–CH₃, with zero-point terms added, r²SCAN+rVV10 was off by 0.27 eV on average (31% of their mean size), and too low in 2. On the same structures the error was 0.26 eV (30%) in HSE06-D3(BJ), 0.28 eV (33%) in rev-vdW-DF2, 0.48 eV (56%) in RPBE. Of 5 differences over 0.3 eV between those cases, r²SCAN+rVV10 had the right sign in 3, and was off by 0.45 eV (55%) on average. One reference was measured in supercritical CO₂, and one is our slope through two measured rates. No barrier of a metal precursor, or on a nitride, was checked. As a rough test of energies, one molecule's ligand exchanges in r²SCAN+rVV10 released this share of a whole cycle's measured heat, which includes the film's condensation: 72% for Al₂O₃. RPBE has no dispersion term, so can put a state that dispersion binds, as it does a large adsorbed molecule, far too high. The methods' agreement is therefore also counted without it."], "members": [{"member": "Hf", "note": "Its own record lists a doubt.", "r²SCAN+rVV10": 0.48, "HSE06-D3(BJ)": 0.48, "rev-vdW-DF2": 0.42, "RPBE": 0.46, "ωB97M-V": 0.51}, {"member": "Zr", "note": "Its own record lists a doubt.", "r²SCAN+rVV10": 0.46, "HSE06-D3(BJ)": 0.46, "rev-vdW-DF2": 0.41, "RPBE": 0.4, "ωB97M-V": 0.5}], "agreement": {"margin": 0.03, "all methods but RPBE": {"on_each_member's_sign": {"agree": 2, "disagree": 0}, "on_each_pair's_order": {"agree": 0, "disagree": 0, "too_close_to_tell": 1}}, "all methods": {"on_each_member's_sign": {"agree": 2, "disagree": 0}, "on_each_pair's_order": {"agree": 0, "disagree": 0, "too_close_to_tell": 1}}, "HSE06-D3(BJ) against r²SCAN+rVV10": {"on_each_member's_sign": {"agree": 2, "disagree": 0}, "on_each_pair's_order": {"agree": 0, "disagree": 0, "too_close_to_tell": 1}, "mean_difference": 0.0, "mean_absolute_difference_as_percent_of_the_mean_size": 0.0, "mean_absolute_difference_in_changes_between_members_as_percent_of_their_mean_size": null}, "rev-vdW-DF2 against r²SCAN+rVV10": {"on_each_member's_sign": {"agree": 2, "disagree": 0}, "on_each_pair's_order": {"agree": 0, "disagree": 0, "too_close_to_tell": 1}, "mean_difference": -0.055, "mean_absolute_difference_as_percent_of_the_mean_size": 11.7, "mean_absolute_difference_in_changes_between_members_as_percent_of_their_mean_size": null}, "ωB97M-V against r²SCAN+rVV10": {"on_each_member's_sign": {"agree": 2, "disagree": 0}, "on_each_pair's_order": {"agree": 0, "disagree": 0, "too_close_to_tell": 1}, "mean_difference": 0.035, "mean_absolute_difference_as_percent_of_the_mean_size": 7.4, "mean_absolute_difference_in_changes_between_members_as_percent_of_their_mean_size": null}, "RPBE against r²SCAN+rVV10": {"on_each_member's_sign": {"agree": 2, "disagree": 0}, "on_each_pair's_order": {"agree": 0, "disagree": 0, "too_close_to_tell": 1}, "mean_difference": -0.04, "mean_absolute_difference_as_percent_of_the_mean_size": 8.5, "mean_absolute_difference_in_changes_between_members_as_percent_of_their_mean_size": null}}}, {"quantity": "the largest rise on the whole way from the reactants to the products, any desorption included, in eV", "methods_and_checks": ["Plane-wave PAW DFT on slabs in the DFT code, with no zero-point terms. A learned potential proposed the structures, r²SCAN+rVV10 converged them, and any other method is a single point on those. This sort of step missed our check against measurements. Against 4 measured apparent activation energies, of silanes with silica's OH and of water with Al–CH₃, with zero-point terms added, r²SCAN+rVV10 was off by 0.27 eV on average (31% of their mean size), and too low in 2. On the same structures the error was 0.26 eV (30%) in HSE06-D3(BJ), 0.28 eV (33%) in rev-vdW-DF2, 0.48 eV (56%) in RPBE. Of 5 differences over 0.3 eV between those cases, r²SCAN+rVV10 had the right sign in 3, and was off by 0.45 eV (55%) on average. One reference was measured in supercritical CO₂, and one is our slope through two measured rates. No barrier of a metal precursor, or on a nitride, was checked. As a rough test of energies, one molecule's ligand exchanges in r²SCAN+rVV10 released this share of a whole cycle's measured heat, which includes the film's condensation: 72% for Al₂O₃. RPBE has no dispersion term, so can put a state that dispersion binds, as it does a large adsorbed molecule, far too high. The methods' agreement is therefore also counted without it."], "members": [{"member": "Hf", "note": "Its own record lists a doubt.", "r²SCAN+rVV10": 0.48, "HSE06-D3(BJ)": 0.48, "rev-vdW-DF2": 0.42, "RPBE": 2.1, "ωB97M-V": 0.51}, {"member": "Zr", "note": "Its own record lists a doubt.", "r²SCAN+rVV10": 0.46, "HSE06-D3(BJ)": 0.46, "rev-vdW-DF2": 0.41, "RPBE": 2.03, "ωB97M-V": 0.5}], "agreement": {"margin": 0.03, "all methods but RPBE": {"on_each_member's_sign": {"agree": 2, "disagree": 0}, "on_each_pair's_order": {"agree": 0, "disagree": 0, "too_close_to_tell": 1}}, "all methods": {"on_each_member's_sign": {"agree": 2, "disagree": 0}, "on_each_pair's_order": {"agree": 0, "disagree": 0, "too_close_to_tell": 1}}, "HSE06-D3(BJ) against r²SCAN+rVV10": {"on_each_member's_sign": {"agree": 2, "disagree": 0}, "on_each_pair's_order": {"agree": 0, "disagree": 0, "too_close_to_tell": 1}, "mean_difference": 0.0, "mean_absolute_difference_as_percent_of_the_mean_size": 0.0, "mean_absolute_difference_in_changes_between_members_as_percent_of_their_mean_size": null}, "rev-vdW-DF2 against r²SCAN+rVV10": {"on_each_member's_sign": {"agree": 2, "disagree": 0}, "on_each_pair's_order": {"agree": 0, "disagree": 0, "too_close_to_tell": 1}, "mean_difference": -0.055, "mean_absolute_difference_as_percent_of_the_mean_size": 11.7, "mean_absolute_difference_in_changes_between_members_as_percent_of_their_mean_size": null}, "ωB97M-V against r²SCAN+rVV10": {"on_each_member's_sign": {"agree": 2, "disagree": 0}, "on_each_pair's_order": {"agree": 0, "disagree": 0, "too_close_to_tell": 1}, "mean_difference": 0.035, "mean_absolute_difference_as_percent_of_the_mean_size": 7.4, "mean_absolute_difference_in_changes_between_members_as_percent_of_their_mean_size": null}, "RPBE against r²SCAN+rVV10": {"on_each_member's_sign": {"agree": 2, "disagree": 0}, "on_each_pair's_order": {"agree": 0, "disagree": 0, "too_close_to_tell": 1}, "mean_difference": 1.59, "mean_absolute_difference_as_percent_of_the_mean_size": 339.4, "mean_absolute_difference_in_changes_between_members_as_percent_of_their_mean_size": null}}}, {"quantity": "the saddle's energy from the gas, in eV", "methods_and_checks": ["Plane-wave PAW DFT on slabs in the DFT code, with no zero-point terms. A learned potential proposed the structures, r²SCAN+rVV10 converged them, and any other method is a single point on those. This sort of step missed our check against measurements. Against 4 measured apparent activation energies, of silanes with silica's OH and of water with Al–CH₃, with zero-point terms added, r²SCAN+rVV10 was off by 0.27 eV on average (31% of their mean size), and too low in 2. On the same structures the error was 0.26 eV (30%) in HSE06-D3(BJ), 0.28 eV (33%) in rev-vdW-DF2, 0.48 eV (56%) in RPBE. Of 5 differences over 0.3 eV between those cases, r²SCAN+rVV10 had the right sign in 3, and was off by 0.45 eV (55%) on average. One reference was measured in supercritical CO₂, and one is our slope through two measured rates. No barrier of a metal precursor, or on a nitride, was checked. As a rough test of energies, one molecule's ligand exchanges in r²SCAN+rVV10 released this share of a whole cycle's measured heat, which includes the film's condensation: 72% for Al₂O₃. RPBE has no dispersion term, so can put a state that dispersion binds, as it does a large adsorbed molecule, far too high. The methods' agreement is therefore also counted without it."], "members": [{"member": "Hf", "note": "Its own record lists a doubt.", "r²SCAN+rVV10": -0.82, "HSE06-D3(BJ)": -0.96, "rev-vdW-DF2": -0.63, "RPBE": 2.1, "ωB97M-V": -0.84}, {"member": "Zr", "note": "Its own record lists a doubt.", "r²SCAN+rVV10": -0.91, "HSE06-D3(BJ)": -1.04, "rev-vdW-DF2": -0.72, "RPBE": 2.03, "ωB97M-V": -0.9}], "agreement": {"margin": 0.03, "all methods but RPBE": {"on_each_member's_sign": {"agree": 2, "disagree": 0}, "on_each_pair's_order": {"agree": 1, "disagree": 0}}, "all methods": {"on_each_member's_sign": {"agree": 0, "disagree": 2}, "on_each_pair's_order": {"agree": 1, "disagree": 0}}, "HSE06-D3(BJ) against r²SCAN+rVV10": {"on_each_member's_sign": {"agree": 2, "disagree": 0}, "on_each_pair's_order": {"agree": 1, "disagree": 0}, "mean_difference": -0.135, "mean_absolute_difference_as_percent_of_the_mean_size": 15.6, "mean_absolute_difference_in_changes_between_members_as_percent_of_their_mean_size": 11.1}, "rev-vdW-DF2 against r²SCAN+rVV10": {"on_each_member's_sign": {"agree": 2, "disagree": 0}, "on_each_pair's_order": {"agree": 1, "disagree": 0}, "mean_difference": 0.19, "mean_absolute_difference_as_percent_of_the_mean_size": 22.0, "mean_absolute_difference_in_changes_between_members_as_percent_of_their_mean_size": 0.0}, "ωB97M-V against r²SCAN+rVV10": {"on_each_member's_sign": {"agree": 2, "disagree": 0}, "on_each_pair's_order": {"agree": 1, "disagree": 0}, "mean_difference": -0.005, "mean_absolute_difference_as_percent_of_the_mean_size": 1.7, "mean_absolute_difference_in_changes_between_members_as_percent_of_their_mean_size": 33.3}, "RPBE against r²SCAN+rVV10": {"on_each_member's_sign": {"agree": 0, "disagree": 2}, "on_each_pair's_order": {"agree": 1, "disagree": 0}, "mean_difference": 2.93, "mean_absolute_difference_as_percent_of_the_mean_size": 338.7, "mean_absolute_difference_in_changes_between_members_as_percent_of_their_mean_size": 22.2}}}, {"quantity": "the adsorption energy, in eV", "methods_and_checks": ["Plane-wave PAW DFT on slabs in the DFT code, with no zero-point terms. A learned potential proposed the structures, r²SCAN+rVV10 converged them, and any other method is a single point on those. This sort of step missed our check against measurements. Against 4 measured apparent activation energies, of silanes with silica's OH and of water with Al–CH₃, with zero-point terms added, r²SCAN+rVV10 was off by 0.27 eV on average (31% of their mean size), and too low in 2. On the same structures the error was 0.26 eV (30%) in HSE06-D3(BJ), 0.28 eV (33%) in rev-vdW-DF2, 0.48 eV (56%) in RPBE. Of 5 differences over 0.3 eV between those cases, r²SCAN+rVV10 had the right sign in 3, and was off by 0.45 eV (55%) on average. One reference was measured in supercritical CO₂, and one is our slope through two measured rates. No barrier of a metal precursor, or on a nitride, was checked. As a rough test of energies, one molecule's ligand exchanges in r²SCAN+rVV10 released this share of a whole cycle's measured heat, which includes the film's condensation: 72% for Al₂O₃. RPBE has no dispersion term, so can put a state that dispersion binds, as it does a large adsorbed molecule, far too high. The methods' agreement is therefore also counted without it."], "members": [{"member": "Hf", "note": "Its own record lists a doubt.", "r²SCAN+rVV10": -1.3, "HSE06-D3(BJ)": -1.45, "rev-vdW-DF2": -1.06, "RPBE": 1.63, "ωB97M-V": -1.35}, {"member": "Zr", "note": "Its own record lists a doubt.", "r²SCAN+rVV10": -1.37, "HSE06-D3(BJ)": -1.5, "rev-vdW-DF2": -1.13, "RPBE": 1.62, "ωB97M-V": -1.4}], "agreement": {"margin": 0.03, "all methods but RPBE": {"on_each_member's_sign": {"agree": 2, "disagree": 0}, "on_each_pair's_order": {"agree": 1, "disagree": 0}}, "all methods": {"on_each_member's_sign": {"agree": 0, "disagree": 2}, "on_each_pair's_order": {"agree": 0, "disagree": 0, "too_close_to_tell": 1}}, "HSE06-D3(BJ) against r²SCAN+rVV10": {"on_each_member's_sign": {"agree": 2, "disagree": 0}, "on_each_pair's_order": {"agree": 1, "disagree": 0}, "mean_difference": -0.14, "mean_absolute_difference_as_percent_of_the_mean_size": 10.5, "mean_absolute_difference_in_changes_between_members_as_percent_of_their_mean_size": 28.6}, "rev-vdW-DF2 against r²SCAN+rVV10": {"on_each_member's_sign": {"agree": 2, "disagree": 0}, "on_each_pair's_order": {"agree": 1, "disagree": 0}, "mean_difference": 0.24, "mean_absolute_difference_as_percent_of_the_mean_size": 18.0, "mean_absolute_difference_in_changes_between_members_as_percent_of_their_mean_size": 0.0}, "ωB97M-V against r²SCAN+rVV10": {"on_each_member's_sign": {"agree": 2, "disagree": 0}, "on_each_pair's_order": {"agree": 1, "disagree": 0}, "mean_difference": -0.04, "mean_absolute_difference_as_percent_of_the_mean_size": 3.0, "mean_absolute_difference_in_changes_between_members_as_percent_of_their_mean_size": 28.6}, "RPBE against r²SCAN+rVV10": {"on_each_member's_sign": {"agree": 0, "disagree": 2}, "on_each_pair's_order": {"agree": 0, "disagree": 0, "too_close_to_tell": 1}, "mean_difference": 2.96, "mean_absolute_difference_as_percent_of_the_mean_size": 221.7, "mean_absolute_difference_in_changes_between_members_as_percent_of_their_mean_size": 85.7}}}, {"quantity": "the reaction energy, in eV", "methods_and_checks": ["Plane-wave PAW DFT on slabs in the DFT code, with no zero-point terms. A learned potential proposed the structures, r²SCAN+rVV10 converged them, and any other method is a single point on those. This sort of step missed our check against measurements. Against 4 measured apparent activation energies, of silanes with silica's OH and of water with Al–CH₃, with zero-point terms added, r²SCAN+rVV10 was off by 0.27 eV on average (31% of their mean size), and too low in 2. On the same structures the error was 0.26 eV (30%) in HSE06-D3(BJ), 0.28 eV (33%) in rev-vdW-DF2, 0.48 eV (56%) in RPBE. Of 5 differences over 0.3 eV between those cases, r²SCAN+rVV10 had the right sign in 3, and was off by 0.45 eV (55%) on average. One reference was measured in supercritical CO₂, and one is our slope through two measured rates. No barrier of a metal precursor, or on a nitride, was checked. As a rough test of energies, one molecule's ligand exchanges in r²SCAN+rVV10 released this share of a whole cycle's measured heat, which includes the film's condensation: 72% for Al₂O₃. RPBE has no dispersion term, so can put a state that dispersion binds, as it does a large adsorbed molecule, far too high. The methods' agreement is therefore also counted without it."], "members": [{"member": "Hf", "note": "Its own record lists a doubt.", "r²SCAN+rVV10": -2.31, "HSE06-D3(BJ)": -2.52, "rev-vdW-DF2": -2.03, "RPBE": -0.2, "ωB97M-V": -2.54}, {"member": "Zr", "note": "Its own record lists a doubt.", "r²SCAN+rVV10": -2.2, "HSE06-D3(BJ)": -2.43, "rev-vdW-DF2": -1.95, "RPBE": -0.1, "ωB97M-V": -2.4}], "agreement": {"margin": 0.03, "all methods but RPBE": {"on_each_member's_sign": {"agree": 2, "disagree": 0}, "on_each_pair's_order": {"agree": 1, "disagree": 0}}, "all methods": {"on_each_member's_sign": {"agree": 2, "disagree": 0}, "on_each_pair's_order": {"agree": 1, "disagree": 0}}, "HSE06-D3(BJ) against r²SCAN+rVV10": {"on_each_member's_sign": {"agree": 2, "disagree": 0}, "on_each_pair's_order": {"agree": 1, "disagree": 0}, "mean_difference": -0.22, "mean_absolute_difference_as_percent_of_the_mean_size": 9.8, "mean_absolute_difference_in_changes_between_members_as_percent_of_their_mean_size": 18.2}, "rev-vdW-DF2 against r²SCAN+rVV10": {"on_each_member's_sign": {"agree": 2, "disagree": 0}, "on_each_pair's_order": {"agree": 1, "disagree": 0}, "mean_difference": 0.265, "mean_absolute_difference_as_percent_of_the_mean_size": 11.8, "mean_absolute_difference_in_changes_between_members_as_percent_of_their_mean_size": 27.3}, "ωB97M-V against r²SCAN+rVV10": {"on_each_member's_sign": {"agree": 2, "disagree": 0}, "on_each_pair's_order": {"agree": 1, "disagree": 0}, "mean_difference": -0.215, "mean_absolute_difference_as_percent_of_the_mean_size": 9.5, "mean_absolute_difference_in_changes_between_members_as_percent_of_their_mean_size": 27.3}, "RPBE against r²SCAN+rVV10": {"on_each_member's_sign": {"agree": 2, "disagree": 0}, "on_each_pair's_order": {"agree": 1, "disagree": 0}, "mean_difference": 2.1, "mean_absolute_difference_as_percent_of_the_mean_size": 93.3, "mean_absolute_difference_in_changes_between_members_as_percent_of_their_mean_size": 9.1}}}]}